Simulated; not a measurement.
{"formula": "Tl2SbI5", "space_group": "C2/m", "property": "Bader charges", "method": {"name": "r²SCAN+rVV10, with Bader's analysis of the density", "program": "our DFT code", "known_error": "In our tests on over 100 crystals, our DFT code's and VASP's mean charges of an element differed by 0.01 e in the median, and by about 0.3 e at most, in perchlorates, where our DFT code's match a calculation with all the electrons."}, "notes": ["Sites are numbered by element in the order of the structure's list, and are given only where an element's atoms differ by 0.05 e or more.", "A Bader charge is not an oxidation state: in a salt it's usually smaller, and in an alloy it also counts how the atoms share the space.", "Our own script averages the atoms' charges, and gives any maximum of the density on a bond between two like atoms of a non-metal or metalloid to those atoms.", "The values leave out spin–orbit coupling.", "The remaining notes are on the crystal's structure and ground state.", "The ground state's two gaps alone don't show whether spin–orbit coupling has inverted the bands.", "With spin–orbit coupling a gap in r²SCAN+rVV10 is usually too narrow, unless the bands are inverted, so it needn't be nearer the real one than the gap without."], "caution": "The crystal's structure or ground state is in some doubt; see the notes after the results.", "structure": {"cell": {"a": 13.131, "b": 6.006, "c": 9.79, "beta": 116.32}, "sites": [["Tl", "4i", 0.2477, 0, 0.6636], ["Sb", "2a", 0, 0, 0], ["I", "2b", 0, 0.5, 0], ["I", "4i", 0.006, 0, 0.3104], ["I", "4i", 0.255, 0, 0.1669]], "relaxed_in": "r²SCAN+rVV10", "starting_structure": "a calculated one from the Alexandria database"}, "values": {"mean_charges_e": {"Tl": 0.62, "Sb": 1.03, "I": -0.45}, "charges_of_unlike_sites_e": {"I1": -0.39, "I2": -0.48, "I3": -0.45}, "mean_basin_volumes_Å3": {"Tl": 36.4, "Sb": 22.9, "I": 47.3}}, "ground_state": {"method": "r²SCAN+rVV10", "program": "our DFT code", "energy_above_hull_meV_per_atom": 88, "magnetic_order": "none"}, "notes_on_the_results": {"notes": ["The basins leave out 4% of the cell, where the density is under 0.001 electrons per bohr³.", "The remaining notes are on the crystal's structure and ground state.", "The crystal's relaxation began in space group C2 with 8 atoms in the primitive cell, and ended within 0.03 Å of the higher symmetry of space group C2/m.", "In r²SCAN+rVV10, a gap as narrow as this crystal's is often half the real one, or less."]}, "run_times": {"this_property": ["Our DFT code, r²SCAN+rVV10 single point with Bader charges (8 atoms, 120 k-points): 57 s on 4 vCPUs (Intel Xeon)."]}}